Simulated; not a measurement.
{"formula": "Ca2Sb2O7", "space_group": "Imma", "property": "orbital make-up of the electronic states", "method": {"name": "r²SCAN, with Löwdin's projections of the states", "program": "our DFT code", "known_error": "In our tests on 61 crystals, our DFT code and VASP agreed within 0.05 eV on a centre and 1 point on a share nine times in ten, but another choice of orbitals often changes a share by 10 to 60% of itself, and typically moves a centre by 0.1 eV, or by 0.3 for an early metal's d and 0.7 for a metal's p."}, "notes": ["Our DFT code projects the states on free atoms' orbitals, made orthogonal by Löwdin's method, and our own script averages over energy, so counts and shares are approximate.", "A shell's centre is the mean energy of the middle 80% of its filled states, over all its element's atoms, and its marks are the means around their 10% and 90% points. Its count includes its share of the bonds, so a formally empty shell has one too.", "What a shell has below the lowest energy that is counted, as in the 2s bands of N, O and F, is left out, so its count can be short.", "Energies are from the valence-band top, and states are counted down to −12 eV, or −17 for Sb 5s. A shell may have gaps between its marks, so its centre is a mean and needn't be a level. Weight in a distant band can pull a mark far out, and the centre too.", "The shares of the highest filled and the lowest empty state are means over any states that are degenerate with them. Those within 0.3 eV can differ, since a flatter band nearby can outweigh that state.", "The rest of the states lies in shells that aren't named, such as most elements' outer s, or in no orbital, as between the atoms. Most metals' empty p shells aren't projected on, so their neighbours' counts and shares take in part of that weight.", "The empty d shell of Ca is projected on for the shares, and not for the counts.", "The d shell of Ca is wide enough to take in part of the neighbours' states, so its weight in the filled states can be too high.", "These states are calculated without spin–orbit coupling, which would split Sb 5p.", "The remaining notes are on the crystal's structure and ground state.", "The gap in r²SCAN is typically 20 to 30% too narrow, by our tests."], "caution": "The crystal's structure or ground state is in some doubt; see the notes after the results.", "structure": {"cell": {"a": 7.315, "b": 10.228, "c": 7.479}, "sites": [["Ca", "4a", 0, 0, 0], ["Ca", "4c", 0.25, 0.25, 0.25], ["Sb", "4b", 0, 0, 0.5], ["Sb", "4d", 0.25, 0.25, 0.75], ["O", "4e", 0, 0.25, 0.8472], ["O", "8h", 0, 0.0938, 0.2713], ["O", "16j", 0.2086, 0.1182, 0.5634]], "relaxed_in": "r²SCAN", "starting_structure": "a calculated one from the Materials Project"}, "values": {"filled_shells": {"Sb 5s": {"electrons_per_atom": 0.7, "centre_eV": -8.06, "lower_mark_eV": -9.7, "upper_mark_eV": -5.3}, "Sb 5p": {"electrons_per_atom": 1.1, "centre_eV": -4.66, "lower_mark_eV": -7.0, "upper_mark_eV": -2.7}, "O 2p": {"electrons_per_atom": 5.2, "centre_eV": -2.19, "lower_mark_eV": -5.5, "upper_mark_eV": -0.6}}, "shares_within_0.3_eV_of_the_valence_band_top_percent": {"O 2p": 96, "Ca 3d": 1, "the rest": 2}, "shares_within_0.3_eV_of_the_conduction_band_bottom_percent": {"Sb 5s": 37, "O 2p": 21, "Ca 3d": 8, "the rest": 34}, "shares_of_the_highest_filled_state_percent": {"O 2p": 98, "the rest": 2}, "shares_of_the_lowest_empty_state_percent": {"Sb 5s": 37, "O 2p": 19, "Ca 3d": 8, "the rest": 36}}, "ground_state": {"method": "r²SCAN", "program": "our DFT code", "energy_above_hull_meV_per_atom": 0, "magnetic_order": "none"}, "notes_on_the_results": {"notes": ["The remaining notes are on the crystal's structure and ground state.", "Only estimates put some other structures of this formula higher, so one may still be lower. They rest partly on a stored DFT result in our DFT code's r²SCAN+rVV10, shifted by a fit to the scale of our DFT code's r²SCAN, and partly on structures that a learned potential relaxed, and DFT didn't."]}, "run_times": {"this_property": ["Our DFT code, r²SCAN single point with density of states, 2 runs (22 atoms, 5×5×5 k-mesh, 11×11×11 k-mesh for the density of states): 41 to 79 s each on 16 vCPUs (AMD EPYC).", "Of these, the runs added for the analysis of the shells used 11 vCPU-minutes.", "Of these, the runs added for the analysis of the band edges used 21 vCPU-minutes."]}}